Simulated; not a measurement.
{"material": "amorphous SiO₂/largely crystalline HfO₂ with an oxide layer of 75% Yb and 25% Mg", "family": "dipole layers between amorphous silica and largely crystalline hafnia", "design": {"dopant": "Mg", "codopant": "Yb", "share": 75}, "added_cations_1e14_per_cm2": {"Mg": 1.81, "Yb": 5.44}, "method": "Learned potentials made this structure. NEP89 quenched the two films, and PET-MAD relaxed them, and then, with every mass set to 25 u, melted the middle of the stack at 5000 K, held it at 3200 K for 4.5 ps, cooled it to 1400 K in 9 ps and then to 100 K, and relaxed it. r²SCAN in VASP at 420 eV (PAW, Γ point, dipole correction) then relaxed it for up to 12 steps, towards 0.12 eV/Å. Atoms tagged 0 stayed where the potentials put them, and those tagged 2 moved as one body. A threshold shift is the vacuum step of a blank, which is the same stack with a layer of HfO₂, less this stack's. The learned potential is poor for open 4f shells, so it melted Lu in place of Yb, and only the DFT relaxation tells the two apart. There Yb is trivalent, with its 4f electrons held in the core, so their levels are left out of the gap. Our DFT code has no PAW file of Eu, Gd or Yb with 4f in the core, so VASP calculated these cells. The undoped ones are our DFT code's.", "check_against_measurements": "This method missed its check: for six elements, differences between mean shifts were 0.32 V off, where 0.25 was allowed and predicting no change gives 0.44. That supports a large change's direction, and not its size. The other quantities are unchecked. No measured shift was compared for Yb.", "limits": "There is no silicon channel, gate metal or fixed charge, and the layer was put at the interface by hand. The potentials have no explicit long-range electrostatics. PET-MAD's energies favour large dipoles more than r²SCAN's do, so it probably exaggerates differences between layers. The slab's free faces can set its gap. The melt's height is fixed by an assumed volume for each oxide, which the added thickness mostly repeats.", "note": "This is one small glass. Its step scatters from glass to glass by 0.6 to 1.2 V, depending on the layer, so only the mean of many is a prediction. A state's shares are of its weight inside VASP's PAW spheres, and another division would give other shares.", "zero_of_the_shifts": "The blank only adds HfO₂ to HfO₂, which should shift nothing, yet its vacuum step lies 0.26 ± 0.05 V from that of the stack with no layer, for an unknown cause. So the zero of these shifts is unsure by about that much, and those from the blank were mostly more negative than the measured ones.", "threshold_shift_of_all_cells_V": {"mean": -0.277, "standard_error": 0.067, "cells": 126, "mean_from_the_stack_with_no_layer": -0.003}, "r2SCAN": {"vacuum_step_hafnia_less_silica_eV": -2.131, "slab_gap_eV": 3.018, "highest_filled_state_shares": {"O": 0.99, "Si": 0.0, "Hf": 0.0, "Yb": 0.0, "Mg": 0.01}, "lowest_empty_state_shares": {"O": 0.14, "Si": 0.0, "Hf": 0.86, "Yb": 0.0, "Mg": 0.0}, "threshold_shift_V": 0.302, "largest_force_left_eV_per_angstrom": 0.124, "dopants": {"Mg": {"effective_coordination_number": 4.62, "oxygen_bond_angstrom": 2.016, "share_of_its_oxygens_on_Si": 0.4, "share_of_its_oxygens_on_Hf": 0.6}, "Yb": {"effective_coordination_number": 4.84, "oxygen_bond_angstrom": 2.19, "share_of_its_oxygens_on_Si": 0.68, "share_of_its_oxygens_on_Hf": 0.4}}, "Si_O_Si_bridges": 37, "oxygens_on_one_Si": 22, "O_O_bonds": 0}, "structure_from_the_learned_potentials": {"cell_angstrom": [10.5, 10.5, 29.0], "elements": "O O Si O O Si O O O O Si Si O Si O O Si Si Si O Si O O O Si Si O O O O Si Si O O O O Si O O O O O Si O Si Si O Si O O O O Si O O O O O O O O Si O Si Si Si O O Si O O O O O Hf O O O O O O Hf Hf Hf Hf O Hf Hf O O O O O O O Hf O Hf O O O O O O Hf O Hf Hf O O Hf O Hf O O O O O Hf Hf Hf O O Hf O O O Hf O O O Hf Hf O O Hf O O O O Hf Hf O O Yb O O Yb Yb O O Mg O O Yb Mg Yb O Yb O O O O", "tags": "1001110011011110011100101001010001101000000101000011000101100111111101012112212121111221111122222121122112221122212211111111222211122122121122221111111111111111111", "positions_angstrom": [[1.518, 4.496, 12.162], [4.109, 6.675, 7.472], [1.584, 4.051, 7.995], [0.594, 9.888, 13.451], [0.213, 7.317, 13.175], [2.484, 4.791, 10.947], [2.352, 7.379, 5.718], [8.678, 5.124, 7.612], [4.022, 1.27, 10.525], [9.053, 3.503, 9.721], [1.629, 8.667, 6.439], [0.097, 8.748, 12.414], [2.424, 3.575, 15.288], [1.773, 9.177, 9.526], [6.415, 8.377, 14.185], [1.655, 8.47, 8.065], [7.398, 9.168, 8.528], [5.014, 10.499, 15.98], [8.114, 10.3, 11.341], [3.851, 3.805, 10.999], [3.836, 0.393, 6.297], [2.869, 3.189, 7.527], [6.268, 4.521, 18.491], [0.127, 3.354, 7.831], [2.68, 4.558, 16.502], [7.943, 5.652, 6.248], [7.91, 9.407, 5.428], [1.16, 8.659, 11.036], [6.96, 10.434, 7.608], [3.395, 9.247, 9.87], [5.672, 6.67, 7.891], [6.789, 10.482, 5.987], [5.194, 10.15, 5.747], [1.705, 0.31, 9.337], [8.979, 3.231, 12.518], [5.534, 3.272, 6.653], [10.461, 10.369, 14.949], [0.074, 8.82, 5.951], [6.182, 8.06, 8.587], [6.534, 6.389, 6.56], [7.602, 4.289, 5.376], [2.514, 9.981, 6.045], [3.943, 3.288, 6.297], [5.275, 0.218, 14.364], [9.007, 8.393, 6.154], [5.87, 9.627, 13.277], [3.984, 0.674, 7.902], [2.973, 6.073, 6.466], [8.116, 2.613, 7.278], [3.692, 1.853, 5.543], [8.644, 1.245, 10.917], [1.755, 4.405, 9.559], [9.042, 3.619, 8.126], [3.614, 4.779, 5.643], [7.008, 1.477, 5.342], [0.702, 6.699, 15.851], [8.846, 6.849, 5.601], [3.22, 6.236, 10.969], [3.227, 7.546, 14.197], [8.65, 8.45, 7.752], [5.913, 5.393, 8.86], [3.387, 0.379, 9.377], [6.888, 3.446, 11.06], [8.395, 2.869, 11.039], [3.919, 2.344, 11.749], [10.232, 6.394, 14.543], [9.213, 9.193, 11.794], [8.742, 6.899, 14.931], [7.038, 2.917, 6.112], [7.536, 9.618, 10.026], [1.665, 5.462, 7.217], [5.232, 2.404, 12.71], [0.474, 6.017, 23.651], [7.061, 10.435, 12.538], [2.539, 4.313, 19.565], [8.114, 7.758, 21.642], [5.394, 0.763, 21.837], [3.583, 9.762, 16.049], [8.158, 2.506, 23.597], [9.071, 7.874, 17.751], [0.468, 2.517, 23.656], [2.703, 0.737, 19.524], [2.652, 7.781, 19.554], [10.47, 6.127, 18.003], [5.133, 6.121, 17.85], [0.467, 9.52, 23.657], [6.866, 4.258, 23.224], [7.998, 7.952, 19.536], [9.429, 9.484, 19.956], [1.513, 9.541, 19.726], [9.336, 4.34, 17.884], [8.992, 6.049, 19.8], [8.114, 4.256, 21.639], [8.158, 9.503, 23.603], [5.393, 4.263, 21.834], [1.616, 7.768, 23.228], [0.143, 0.765, 21.84], [0.251, 9.635, 18.117], [2.864, 7.774, 21.641], [3.836, 7.869, 17.865], [6.926, 9.723, 19.479], [8.114, 0.755, 21.644], [5.393, 7.766, 21.836], [5.054, 1.637, 16.339], [5.167, 2.515, 18.252], [0.141, 7.768, 21.841], [4.278, 2.513, 22.123], [6.864, 7.758, 23.227], [6.264, 7.315, 18.928], [6.956, 2.217, 19.036], [1.614, 0.768, 23.231], [8.163, 6.002, 23.597], [9.529, 2.512, 22.126], [4.381, 0.682, 18.471], [5.717, 2.511, 23.651], [2.909, 9.519, 23.602], [9.295, 2.55, 19.966], [5.374, 4.193, 14.817], [8.058, 4.135, 19.408], [2.503, 8.043, 16.055], [7.668, 8.308, 15.775], [0.131, 1.465, 15.082], [0.836, 9.45, 16.038], [8.197, 0.721, 19.54], [2.865, 4.266, 21.638], [2.914, 6.018, 23.592], [2.912, 2.521, 23.6], [9.531, 6.012, 22.125], [4.061, 2.706, 19.977], [1.377, 4.544, 17.508], [3.914, 5.982, 19.835], [9.527, 9.515, 22.129], [6.863, 0.758, 23.228], [3.967, 9.353, 20.085], [5.721, 6.011, 23.648], [4.281, 6.014, 22.12], [3.417, 5.99, 16.268], [0.143, 4.262, 21.84], [1.261, 5.954, 19.623], [1.525, 2.608, 19.51], [1.619, 4.265, 23.226], [4.277, 9.515, 22.127], [5.716, 9.511, 23.655], [2.864, 0.772, 21.645], [3.153, 7.947, 12.07], [6.186, 6.752, 16.28], [10.237, 4.822, 14.383], [4.152, 2.498, 14.545], [6.806, 3.858, 13.167], [1.298, 7.798, 17.947], [3.757, 4.035, 17.715], [5.254, 9.288, 18.571], [6.182, 9.657, 16.728], [2.733, 2.109, 12.827], [0.587, 3.184, 13.495], [5.591, 4.96, 10.653], [5.133, 6.332, 14.404], [4.815, 9.078, 12.245], [0.163, 2.443, 17.808], [5.926, 5.631, 12.561], [8.948, 9.749, 15.167], [1.482, 0.725, 17.88], [9.362, 0.678, 17.91]]}, "structure_after_r2SCAN": {"cell_angstrom": [10.5, 10.5, 29.0], "elements": "O O Si O O Si O O O O Si Si O Si O O Si Si Si O Si O O O Si Si O O O O Si Si O O O O Si O O O O O Si O Si Si O Si O O O O Si O O O O O O O O Si O Si Si Si O O Si O O O O O Hf O O O O O O Hf Hf Hf Hf O Hf Hf O O O O O O O Hf O Hf O O O O O O Hf O Hf Hf O O Hf O Hf O O O O O Hf Hf Hf O O Hf O O O Hf O O O Hf Hf O O Hf O O O O Hf Hf O O Yb O O Yb Yb O O Mg O O Yb Mg Yb O Yb O O O O", "tags": "1001110011011110011100101001010001101000000101000011000101100111111101012112212121111221111122222121122112221122212211111111222211122122121122221111111111111111111", "positions_angstrom": [[1.662, 4.565, 12.144], [4.109, 6.675, 7.472], [1.584, 4.051, 7.995], [0.7, 9.929, 13.304], [0.399, 7.305, 13.114], [2.59, 4.851, 10.89], [2.352, 7.379, 5.718], [8.678, 5.124, 7.612], [4.069, 1.296, 10.49], [9.1, 3.522, 9.719], [1.629, 8.667, 6.439], [0.219, 8.709, 12.333], [2.527, 3.457, 15.308], [1.811, 9.187, 9.494], [6.638, 8.361, 14.046], [1.655, 8.47, 8.065], [7.398, 9.168, 8.528], [5.226, 10.492, 15.863], [8.287, 10.265, 11.285], [3.944, 3.844, 10.954], [3.836, 0.393, 6.297], [2.869, 3.189, 7.527], [6.52, 4.555, 18.355], [0.127, 3.354, 7.831], [2.937, 4.595, 16.352], [7.943, 5.652, 6.248], [7.91, 9.407, 5.428], [1.248, 8.632, 10.97], [6.96, 10.434, 7.608], [3.444, 9.269, 9.841], [5.672, 6.67, 7.891], [6.789, 10.482, 5.987], [5.194, 10.15, 5.747], [1.737, 0.326, 9.342], [9.148, 3.142, 12.478], [5.534, 3.272, 6.653], [10.627, 10.344, 14.828], [0.074, 8.82, 5.951], [6.182, 8.06, 8.587], [6.534, 6.389, 6.56], [7.602, 4.289, 5.376], [2.514, 9.981, 6.045], [3.943, 3.288, 6.297], [5.416, 0.181, 14.235], [9.007, 8.393, 6.154], [6.087, 9.625, 13.16], [3.984, 0.674, 7.902], [2.973, 6.073, 6.466], [8.116, 2.613, 7.278], [3.692, 1.853, 5.543], [8.913, 1.172, 10.838], [1.794, 4.414, 9.557], [9.042, 3.619, 8.126], [3.614, 4.779, 5.643], [7.008, 1.477, 5.342], [0.92, 6.702, 15.728], [8.846, 6.849, 5.601], [3.295, 6.302, 10.895], [3.461, 7.658, 14.048], [8.65, 8.45, 7.752], [5.913, 5.393, 8.86], [3.414, 0.4, 9.366], [7.008, 3.266, 11.067], [8.541, 2.766, 11.009], [3.98, 2.379, 11.69], [10.433, 6.367, 14.452], [9.313, 9.085, 11.716], [8.938, 6.872, 14.813], [7.038, 2.917, 6.112], [7.577, 9.631, 10.017], [1.665, 5.462, 7.217], [5.284, 2.396, 12.65], [0.681, 6.056, 23.423], [7.291, 10.504, 12.518], [2.749, 4.342, 19.358], [8.321, 7.797, 21.415], [5.601, 0.801, 21.61], [3.77, 9.805, 15.961], [8.365, 2.545, 23.369], [9.274, 7.914, 17.547], [0.676, 2.556, 23.428], [2.946, 0.794, 19.288], [2.879, 7.81, 19.354], [10.711, 6.146, 17.849], [5.379, 6.135, 17.707], [0.674, 9.558, 23.43], [7.073, 4.296, 22.996], [8.229, 8.005, 19.322], [9.682, 9.523, 19.736], [1.77, 9.599, 19.523], [9.646, 4.326, 17.675], [9.236, 6.078, 19.574], [8.321, 4.294, 21.411], [8.365, 9.542, 23.375], [5.6, 4.301, 21.606], [1.823, 7.807, 23.001], [0.35, 0.804, 21.612], [0.506, 9.665, 17.948], [3.071, 7.812, 21.414], [4.052, 7.848, 17.667], [7.218, 9.779, 19.24], [8.321, 0.793, 21.416], [5.6, 7.804, 21.608], [5.319, 1.636, 16.194], [5.436, 2.563, 18.068], [0.348, 7.806, 21.614], [4.485, 2.552, 21.896], [7.072, 7.797, 22.999], [6.489, 7.369, 18.744], [7.276, 2.236, 18.665], [1.821, 0.806, 23.004], [8.37, 6.041, 23.37], [9.736, 2.551, 21.898], [4.663, 0.725, 18.314], [5.924, 2.55, 23.423], [3.116, 9.558, 23.374], [9.481, 2.574, 19.843], [5.44, 4.154, 14.732], [8.354, 4.136, 19.165], [2.728, 8.066, 15.896], [7.874, 8.274, 15.65], [0.328, 1.452, 15.069], [1.043, 9.43, 15.858], [8.494, 0.787, 19.305], [3.072, 4.304, 21.41], [3.122, 6.056, 23.365], [3.119, 2.559, 23.372], [9.738, 6.05, 21.897], [4.307, 2.741, 19.773], [1.67, 4.674, 17.381], [4.148, 6.01, 19.635], [9.734, 9.553, 21.901], [7.07, 0.796, 23.001], [4.206, 9.37, 19.875], [5.928, 6.05, 23.42], [4.488, 6.053, 21.892], [3.65, 6.004, 16.009], [0.35, 4.301, 21.612], [1.496, 5.998, 19.477], [1.796, 2.627, 19.149], [1.826, 4.304, 22.999], [4.484, 9.554, 21.899], [5.923, 9.549, 23.427], [3.071, 0.81, 21.417], [3.356, 8.059, 11.911], [6.413, 6.724, 16.117], [10.434, 4.784, 14.326], [4.252, 2.43, 14.48], [6.938, 3.753, 13.149], [1.511, 7.829, 17.794], [4.037, 4.093, 17.535], [5.513, 9.299, 18.411], [6.397, 9.622, 16.562], [2.78, 2.129, 12.758], [0.734, 3.177, 13.344], [5.775, 4.842, 10.62], [5.319, 6.324, 14.273], [5.086, 9.087, 12.07], [0.566, 2.396, 17.19], [6.136, 5.518, 12.496], [9.119, 9.757, 15.048], [1.797, 0.694, 17.609], [9.703, 0.764, 17.709]]}, "run_times": ["melt and quench of 2 cells with the learned potential PET-MAD, 64 runs (163 atoms): 2,110 to 5,695 s each on 4 vCPUs (AMD EPYC, Intel Xeon).", "r²SCAN relaxation in VASP, 128 runs (163 atoms): 940 to 15,876 s each on 16 vCPUs (AMD EPYC, Intel Xeon).", "HSE06 single point in VASP, 4 runs (163 atoms): 1,570 to 2,206 s each on 16 vCPUs (AMD EPYC)."]}